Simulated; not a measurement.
{"material": "amorphous SiO₂/largely crystalline HfO₂ with an oxide layer of 75% Zr and 25% Ga", "family": "dipole layers between amorphous silica and largely crystalline hafnia", "design": {"dopant": "Ga", "codopant": "Zr", "share": 75}, "added_cations_1e14_per_cm2": {"Ga": 1.81, "Zr": 5.44}, "method": "Learned potentials made this structure. NEP89 quenched the two films, and PET-MAD relaxed them, and then, with every mass set to 25 u, melted the middle of the stack at 5000 K, held it at 3200 K for 4.5 ps, cooled it to 1400 K in 9 ps and then to 100 K, and relaxed it. r²SCAN at 500 eV (PAW, Γ point, dipole correction) then relaxed it for up to 12 steps, towards 0.12 eV/Å. Atoms tagged 0 stayed where the potentials put them, and those tagged 2 moved as one body. The undoped stacks' and crystalline oxides' values were calculated beforehand in the DFT code, with the same PAW files. A threshold shift is the vacuum step of a blank, which is the same stack with a layer of HfO₂, less this stack's.", "check_against_measurements": "This method missed its check: for six elements, differences between mean shifts were 0.32 V off, where 0.25 was allowed and predicting no change gives 0.44. That supports a large change's direction, and not its size. The other quantities are unchecked. No measured shift was compared for Ga. No measured shift was compared for Zr.", "limits": "There is no silicon channel, gate metal or fixed charge, and the layer was put at the interface by hand. The potentials have no explicit long-range electrostatics. PET-MAD's energies favour large dipoles more than r²SCAN's do, so it probably exaggerates differences between layers. The slab's free faces can set its gap. The melt's height is fixed by an assumed volume for each oxide, which the added thickness mostly repeats.", "note": "This is one small glass. Its step scatters from glass to glass by 0.6 to 1.2 V, depending on the layer, so only the mean of many is a prediction. A state's shares are as the DFT code divides it among the atoms, and another division would give other shares.", "zero_of_the_shifts": "The blank only adds HfO₂ to HfO₂, which should shift nothing, yet its vacuum step lies 0.26 ± 0.05 V from that of the stack with no layer, for an unknown cause. So the zero of these shifts is unsure by about that much, and those from the blank were mostly more negative than the measured ones. This layer's mean shift is negative from the blank and positive from the stack with no layer, so the calculation doesn't show which way it moves a threshold.", "threshold_shift_of_all_cells_V": {"mean": -0.152, "standard_error": 0.068, "cells": 128, "mean_from_the_stack_with_no_layer": 0.113}, "r2SCAN": {"vacuum_step_hafnia_less_silica_eV": -1.31, "slab_gap_eV": 3.925, "highest_filled_state_shares": {"Si": 0.04, "O": 0.95, "Hf": 0.0, "Zr": 0.0, "Ga": 0.01}, "lowest_empty_state_shares": {"Si": 0.02, "O": 0.37, "Hf": 0.04, "Zr": 0.56, "Ga": 0.01}, "threshold_shift_V": -0.543, "largest_force_left_eV_per_angstrom": 1.51, "dopants": {"Ga": {"effective_coordination_number": 3.41, "oxygen_bond_angstrom": 1.797, "share_of_its_oxygens_on_Si": 0.43, "share_of_its_oxygens_on_Hf": 0.29}, "Zr": {"effective_coordination_number": 5.22, "oxygen_bond_angstrom": 2.088, "share_of_its_oxygens_on_Si": 0.3, "share_of_its_oxygens_on_Hf": 0.67}}, "Si_O_Si_bridges": 42, "oxygens_on_one_Si": 13, "O_O_bonds": 0}, "structure_from_the_learned_potentials": {"cell_angstrom": [10.5, 10.5, 29.0], "elements": "Si Si Si O O O O O Si O O O O O O O O O Si O Si O O O Si O O O O O Si O Si O O Si Si O Si Si Si O O O Si O O O Si O O Si O Si Si O O O O O O O O Si O O O Si Si O Si Si Hf O O Hf Hf O Hf O O O O O O Hf O Hf O Hf Hf O O Hf Hf O O O O Hf O O Hf O O O O Hf Hf Hf O Hf O O O O O Hf O O O O O Hf O Hf Hf O Hf O O O Hf O Hf O O O O O Hf O O O O O Zr O Zr Ga Zr Zr Ga O O Zr O O O O O O O O O Zr O", "tags": "10100011001001011011010010101011010110001111011001101101000110010101100012212221222112122222121212221112112111221111212111212122111122222121112111111111111111111111111", "positions_angstrom": [[6.719, 7.9, 11.077], [5.356, 6.507, 5.873], [5.436, 1.718, 9.246], [4.18, 5.397, 5.712], [1.628, 4.806, 5.64], [1.114, 8.47, 7.807], [4.542, 2.681, 10.32], [4.592, 4.441, 12.478], [8.049, 5.33, 6.085], [6.78, 2.412, 8.538], [9.379, 3.706, 15.133], [6.089, 2.103, 6.021], [2.906, 4.525, 7.936], [1.278, 1.518, 14.849], [0.042, 10.028, 6.008], [8.878, 4.268, 11.904], [6.013, 7.941, 12.572], [6.75, 5.894, 5.28], [2.964, 5.596, 9.178], [8.013, 8.874, 11.081], [1.043, 8.726, 6.215], [5.63, 7.989, 9.802], [2.514, 9.02, 5.656], [9.442, 9.755, 8.341], [0.624, 1.655, 9.527], [4.476, 9.098, 7.559], [2.861, 10.144, 11.691], [7.927, 3.803, 6.593], [0.155, 3.039, 10.195], [8.487, 1.21, 6.79], [1.318, 5.914, 11.793], [2.168, 1.063, 9.677], [0.017, 8.71, 8.965], [3.044, 4.382, 14.478], [3.513, 2.834, 5.999], [1.146, 5.742, 16.887], [7.905, 4.935, 10.817], [0.571, 7.324, 5.554], [4.574, 1.642, 6.372], [4.758, 7.742, 8.393], [4.996, 4.138, 10.95], [7.389, 6.41, 11.09], [5.588, 0.484, 10.296], [6.582, 4.024, 10.757], [0.358, 5.767, 5.993], [0.96, 4.386, 12.269], [0.996, 8.895, 10.272], [5.62, 6.753, 7.456], [9.351, 6.058, 8.519], [1.697, 5.751, 10.182], [8.796, 4.902, 9.47], [4.083, 9.208, 5.978], [4.292, 5.242, 10.036], [3.751, 5.464, 13.496], [9.804, 0.37, 7.212], [9.676, 7.392, 9.332], [4.896, 7.964, 5.254], [0.142, 5.61, 7.614], [4.504, 1.344, 7.977], [4.263, 1.476, 13.204], [0.086, 6.916, 12.099], [0.369, 1.413, 7.917], [4.37, 0.25, 5.554], [6.07, 7.424, 14.152], [9.456, 5.36, 5.258], [2.665, 6.293, 12.616], [3.315, 7.041, 8.559], [10.253, 3.418, 11.772], [1.643, 10.349, 10.695], [8.207, 6.273, 7.405], [3.06, 4.377, 6.313], [7.349, 2.369, 7.002], [6.335, 7.659, 18.437], [9.916, 5.232, 23.69], [6.419, 8.039, 23.745], [8.064, 10.376, 19.581], [1.169, 9.19, 23.314], [9.918, 10.482, 23.691], [8.166, 3.94, 23.319], [4.717, 6.499, 14.26], [1.168, 7.721, 21.924], [1.166, 5.196, 21.732], [2.916, 5.233, 23.686], [9.85, 6.382, 20.028], [9.753, 8.686, 16.074], [2.918, 1.357, 22.216], [2.915, 9.131, 19.404], [8.169, 9.19, 23.319], [6.414, 2.79, 23.746], [6.416, 1.354, 22.221], [1.167, 3.941, 23.314], [8.165, 2.469, 21.932], [8.53, 3.901, 17.86], [2.918, 6.607, 22.216], [8.242, 5.102, 19.573], [4.676, 10.446, 21.733], [6.394, 9.048, 19.866], [2.918, 8.043, 23.741], [4.673, 5.197, 21.734], [4.668, 3.94, 23.316], [3.657, 1.759, 16.108], [4.582, 6.622, 18.145], [1.162, 10.263, 19.468], [8.168, 7.72, 21.93], [1.307, 4.259, 17.598], [10.055, 3.846, 19.855], [8.166, 5.193, 21.736], [2.931, 8.048, 17.54], [9.782, 7.862, 17.906], [9.899, 2.454, 18.477], [4.67, 7.721, 21.928], [9.915, 1.354, 22.219], [4.828, 1.126, 18.099], [2.802, 3.805, 19.738], [1.074, 9.161, 17.654], [7.992, 6.487, 17.95], [8.166, 10.444, 21.736], [6.501, 2.768, 17.812], [6.417, 5.231, 23.693], [9.914, 1.12, 20.058], [10.107, 6.048, 16.497], [2.94, 6.265, 20.165], [1.166, 10.446, 21.732], [7.989, 9.714, 15.613], [9.92, 8.042, 23.742], [4.713, 10.287, 19.649], [4.671, 9.19, 23.317], [1.165, 2.469, 21.925], [1.229, 5.184, 19.704], [6.623, 3.874, 16.226], [6.404, 1.048, 20.136], [4.573, 3.713, 17.984], [6.419, 6.604, 22.22], [4.668, 2.471, 21.926], [9.916, 6.605, 22.218], [6.418, 10.48, 23.695], [2.919, 10.483, 23.684], [5.993, 8.76, 15.167], [2.915, 2.793, 23.74], [6.425, 6.372, 20.05], [4.594, 5.081, 19.545], [2.974, 1.112, 19.987], [9.918, 2.792, 23.743], [9.84, 9.164, 19.502], [8.172, 1.393, 18.206], [1.183, 6.732, 18.298], [3.067, 2.413, 18.294], [2.318, 6.569, 16.174], [3.015, 2.421, 14.4], [4.323, 0.735, 11.575], [9.625, 8.677, 12.374], [8.207, 5.031, 15.928], [9.992, 2.144, 14.509], [7.856, 9.069, 17.736], [6.611, 0.712, 16.007], [4.802, 10.476, 16.204], [10.129, 2.14, 12.714], [0.588, 9.452, 13.595], [4.875, 9.098, 17.74], [0.116, 0.55, 10.687], [6.517, 3.922, 19.498], [1.146, 1.399, 18.097], [7.281, 6.477, 14.744], [8.379, 8.998, 13.805], [2.929, 9.433, 15.957], [0.83, 9.953, 15.437], [9.467, 0.645, 15.456]]}, "structure_after_r2SCAN": {"cell_angstrom": [10.5, 10.5, 29.0], "elements": "Si Si Si O O O O O Si O O O O O O O O O Si O Si O O O Si O O O O O Si O Si O O Si Si O Si Si Si O O O Si O O O Si O O Si O Si Si O O O O O O O O Si O O O Si Si O Si Si Hf O O Hf Hf O Hf O O O O O O Hf O Hf O Hf Hf O O Hf Hf O O O O Hf O O Hf O O O O Hf Hf Hf O Hf O O O O O Hf O O O O O Hf O Hf Hf O Hf O O O Hf O Hf O O O O O Hf O O O O O Zr O Zr Ga Zr Zr Ga O O Zr O O O O O O O O O Zr O", "tags": "10100011001001011011010010101011010110001111011001101101000110010101100012212221222112122222121212221112112111221111212111212122111122222121112111111111111111111111111", "positions_angstrom": [[6.762, 8.037, 10.864], [5.356, 6.507, 5.873], [5.442, 1.708, 9.243], [4.18, 5.397, 5.712], [1.628, 4.806, 5.64], [1.114, 8.47, 7.807], [4.592, 2.74, 10.214], [4.572, 4.41, 12.386], [8.049, 5.33, 6.085], [6.78, 2.412, 8.538], [9.934, 3.654, 15.249], [6.089, 2.103, 6.021], [2.906, 4.525, 7.936], [1.633, 1.63, 14.004], [0.042, 10.028, 6.008], [8.994, 4.507, 11.846], [6.067, 8.366, 12.324], [6.75, 5.894, 5.28], [2.997, 5.591, 9.154], [8.094, 8.895, 10.676], [1.043, 8.726, 6.215], [5.591, 8.081, 9.741], [2.514, 9.02, 5.656], [9.442, 9.755, 8.341], [0.584, 1.637, 9.54], [4.476, 9.098, 7.559], [3.02, 9.929, 11.636], [7.927, 3.803, 6.593], [0.168, 3.108, 10.091], [8.487, 1.21, 6.79], [1.404, 5.909, 11.752], [2.06, 1.051, 10.006], [0.017, 8.71, 8.965], [3.22, 4.57, 14.484], [3.513, 2.834, 5.999], [1.547, 6.125, 16.044], [7.892, 5.054, 10.828], [0.571, 7.324, 5.554], [4.574, 1.642, 6.372], [4.758, 7.742, 8.393], [5.051, 4.145, 10.859], [7.271, 6.516, 11.018], [5.691, 0.47, 10.263], [6.636, 4.074, 10.824], [0.358, 5.767, 5.993], [1.037, 4.364, 12.232], [0.847, 8.922, 10.365], [5.62, 6.753, 7.456], [9.351, 6.058, 8.519], [1.737, 5.723, 10.158], [8.74, 4.936, 9.463], [4.083, 9.208, 5.978], [4.358, 5.294, 9.994], [3.881, 5.59, 13.416], [9.804, 0.37, 7.212], [9.717, 7.365, 9.352], [4.896, 7.964, 5.254], [0.142, 5.61, 7.614], [4.504, 1.344, 7.977], [4.67, 1.195, 13.164], [0.168, 6.881, 12.084], [0.369, 1.413, 7.917], [4.37, 0.25, 5.554], [6.35, 7.567, 13.801], [9.456, 5.36, 5.258], [2.759, 6.33, 12.525], [3.315, 7.041, 8.559], [10.259, 3.524, 11.628], [1.495, 10.325, 11.085], [8.207, 6.273, 7.405], [3.06, 4.377, 6.313], [7.349, 2.369, 7.002], [6.671, 8.208, 17.502], [10.258, 5.802, 22.818], [6.761, 8.609, 22.873], [8.444, 10.892, 18.738], [1.511, 9.76, 22.442], [10.26, 11.052, 22.819], [8.508, 4.51, 22.446], [5.046, 6.583, 13.854], [1.51, 8.29, 21.051], [1.508, 5.766, 20.86], [3.258, 5.802, 22.813], [10.162, 6.949, 19.083], [10.186, 8.768, 15.18], [3.26, 1.927, 21.343], [3.215, 9.673, 18.597], [8.511, 9.759, 22.446], [6.756, 3.36, 22.874], [6.758, 1.923, 21.348], [1.509, 4.51, 22.441], [8.507, 3.039, 21.06], [8.661, 4.392, 17.236], [3.26, 7.176, 21.343], [8.52, 5.66, 18.767], [5.018, 11.016, 20.861], [6.752, 9.607, 18.964], [3.26, 8.612, 22.869], [5.015, 5.767, 20.862], [5.01, 4.51, 22.444], [3.801, 2.15, 15.43], [4.93, 7.126, 17.271], [1.484, 10.814, 18.619], [8.51, 8.289, 21.057], [1.831, 4.685, 16.807], [10.424, 4.375, 18.916], [8.508, 5.763, 20.863], [3.303, 8.484, 16.819], [10.195, 8.25, 17.199], [10.195, 2.988, 17.498], [5.012, 8.291, 21.055], [10.257, 1.924, 21.346], [5.245, 1.699, 17.247], [3.186, 4.337, 18.993], [1.378, 9.601, 16.845], [8.287, 6.92, 17.021], [8.509, 11.014, 20.864], [6.767, 3.232, 17.211], [6.759, 5.8, 22.82], [10.232, 1.686, 19.16], [10.483, 6.291, 15.742], [3.274, 6.842, 19.288], [1.508, 11.016, 20.859], [8.368, 10.043, 15.031], [10.262, 8.612, 22.869], [5.062, 10.84, 18.786], [5.013, 9.76, 22.444], [1.507, 3.039, 21.052], [1.6, 5.632, 18.858], [6.981, 4.113, 15.451], [6.766, 1.624, 19.253], [4.893, 4.266, 17.172], [6.761, 7.174, 21.347], [5.01, 3.041, 21.054], [10.259, 7.175, 21.345], [6.76, 11.05, 22.822], [3.261, 11.053, 22.812], [6.396, 8.719, 14.968], [3.257, 3.362, 22.867], [6.778, 6.963, 19.162], [4.925, 5.625, 18.716], [3.333, 1.658, 19.119], [10.26, 3.362, 22.871], [10.227, 9.678, 18.723], [8.491, 1.856, 17.293], [1.572, 7.152, 17.438], [3.363, 2.97, 17.457], [2.674, 7.013, 15.33], [3.285, 2.664, 13.679], [4.614, 0.132, 11.652], [9.707, 8.685, 11.906], [8.581, 5.287, 15.312], [10.363, 2.275, 14.18], [8.361, 9.5, 17.027], [6.923, 0.942, 15.059], [5.067, 10.965, 15.359], [9.906, 2.255, 12.495], [0.831, 9.886, 12.609], [5.144, 9.649, 16.998], [-0.106, 0.555, 10.587], [6.756, 4.476, 18.828], [1.48, 1.932, 17.265], [7.674, 6.648, 14.007], [8.538, 9.387, 13.212], [3.262, 9.726, 15.158], [1.215, 10.038, 14.647], [10.002, 0.75, 15.123]]}, "run_times": ["melt and quench of 2 cells with the learned potential PET-MAD, 64 runs (167 atoms): 3,161 to 8,061 s each on 4 vCPUs (AMD EPYC).", "r²SCAN relaxation, 128 runs (167 atoms): 102 to 1,540 s each on 16 vCPUs (AMD EPYC, Intel Xeon).", "HSE06 single point, 4 runs (167 atoms): 429 to 644 s each on 16 vCPUs (AMD EPYC)."]}